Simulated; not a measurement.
{"formula": "GdV2O4", "space_group": "C2", "property": "Mössbauer parameters", "of": {"nucleus": "155Gd"}, "method": {"name": "r²SCAN", "program": "dft", "known_error": "In our tests its isomer shifts missed 17 measured ones by 0.02 mm/s on average, of a range of 0.7."}, "notes": ["The parameters are for atoms at rest. Velocities are for the γ ray of 86.5 keV. They are calculated without the U, on the structure and in the magnetic order that r²SCAN+U gave. The coupling is eQVzz, for the ground level's tabulated quadrupole moment Q of +1270 mb (Stone, IAEA, INDC(NDS)-0833, 2021). A site's number counts its element's sites in the structure's order.", "The isomer shift is against a source in SmPd₃, from the density at the nucleus by a straight line that is fitted to the measured shifts of 17 sites. Thirteen of those sites are in closely related silicides, and none is in an oxide. In our tests on three metals, Vzz was 0.4 to 1.6 times the measured one.", "Spin–orbit coupling is left out, which can move the gradients at and beside Gd. In our tests it moved some heavy elements' by next to nothing, and Bi's in Bi₂Se₃ by over half.", "The gradients are those of the magnetic state, whose order, uneven filling of the orbitals or slight distortion can give a site a gradient or an asymmetry that the structure's symmetry forbids.", "The remaining notes are on the crystal's structure and ground state.", "In our tests on oxides, the gap in r²SCAN with a U missed measured ones by 0.5 eV on average, and was about as often too wide as too narrow.", "r²SCAN+U can choose the wrong magnetic order, or give one to a crystal that really has none.", "With a U, an order of the d orbitals can distort a crystal far more than it really does."], "caution": "The crystal's structure or ground state is in some doubt; see the notes after the results.", "values": {"sites": {"Gd1": {"isomer_shift_mm_per_s": 0.53, "quadrupole_coupling_mm_per_s": 12.36, "Vzz_1e21_V_per_m2": 28.1, "asymmetry": 0.26, "Vzz_axis": "along b"}, "Gd2": {"isomer_shift_mm_per_s": 0.53, "quadrupole_coupling_mm_per_s": 11.35, "Vzz_1e21_V_per_m2": 25.8, "asymmetry": 0.02, "Vzz_axis": "along b"}}, "mean_isomer_shift_mm_per_s": 0.53}, "structure": {"cell": {"a": 9.51, "b": 6.943, "c": 6.81, "beta": 134.21}, "sites": [["Gd", "2a", 0, 0, 0], ["Gd", "2b", 0, 0.2473, 0.5], ["V", "4c", 0.0063, 0.6254, 0.7544], ["V", "4c", 0.2478, 0.8696, 0.7538], ["O", "4c", 0.0019, 0.3365, 0.1851], ["O", "4c", 0.0021, 0.9128, 0.3186], ["O", "4c", 0.1827, 0.5818, 0.681], ["O", "4c", 0.1831, 0.6585, 0.1854]], "relaxed_in": "r²SCAN+U (U = 1 eV on V)", "starting_structure": "a calculated one from the Open Quantum Materials Database"}, "ground_state": {"method": "r²SCAN+U", "program": "dft", "energy_above_hull_meV_per_atom": 54, "magnetic_order": "antiferromagnetic"}, "notes_on_the_results": {"notes": ["No hyperfine field is given, since in our tests at Eu and Gd its contact part was 3 to 8 times the whole measured field.", "The remaining notes are on the crystal's structure and ground state.", "The crystal's structure is within 0.1 Å of space group Fddd.", "The crystal's relaxation began in space group I4_1/amd with 14 atoms in the primitive cell, and didn't keep that symmetry.", "Against the structure on which the magnetic orders were first compared, the lowest one's relaxation strains the crystal by up to 3.4% and shifts atoms by up to 0.05 Å.", "The electrons with a U may settle in several states, and this is the lowest that a search found in this cell."]}, "run_times": {"this_property": ["r²SCAN single point, 2 runs (28 atoms, spin-polarised): 66 s (32 k-points) and 7.3 min (140 k-points) on 16 vCPUs (AMD EPYC).", "r²SCAN single point with electric field gradients (28 atoms, 140 k-points, spin-polarised): 5.5 min on 16 vCPUs (AMD EPYC).", "Together these used 3.7 vCPU-hours."]}}